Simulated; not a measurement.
{"subject": "Diffusion of one Mo adatom on Cu(100) under 3% of biaxial tension", "series": ["Adatoms on Cu(100) under 3% of biaxial tension, in which the adatom changes", "Mo adatoms on Cu(100), under strain, in which the biaxial strain changes"], "substrate": "The cell has Cu₈₀ and one adatom, in 10.37 × 10.37 Å at 90°, and is 22.6 Å high. It was cut from the fcc crystal (a = 3.561 Å in r²SCAN+rVV10), with close-packed rows along x, and its lowest 32 atoms are held. The clean slab was relaxed in each semilocal method, also from one random shake, which found nothing lower by over 0.02 eV. No other reconstruction was tried, whatever the real face does.", "method": {"r²SCAN+rVV10": "Plane-wave PAW in the DFT code, with a cutoff of 450 eV (the middle of a smooth one), 3 × 3 k-points centred on Γ, Gaussian smearing of 0.15 eV extrapolated to zero, and a dipole correction. Spin is collinear, with a free moment. Each site and saddle is converged to 0.03 eV/Å on DFT's own forces, and each saddle's DFT curvature along its path is negative or nearly zero, unless a doubt says otherwise. Forces had an SCF tolerance of 1e-6 eV an atom, which is looser than the default. Each energy had the default, and the program's search for lower electronic states.", "PBEsol": "Converged in the same way at its own lattice constant (+0.1%), with a cutoff of 420 eV. Its points began at r²SCAN+rVV10's, and it had no search of its own for other sites or paths.", "RPBE": "Converged in the same way at its own lattice constant (+3.2%), with a cutoff of 420 eV. Its points began at r²SCAN+rVV10's, and it had no search of its own for other sites or paths.", "search": "The learned potential PET-MAD-S v1.6.0 and then PET-OMat-S v1.0.0, corrected to this case's 21 r²SCAN+rVV10 points, proposed the structures. From 5 unlike places it found 1 site and traced 1 path between sites, and 2 exchanges with one surface atom, of which DFT followed the lowest if it came within about 0.6 eV of the hops. Every energy here is DFT's, but which sites a saddle joins, and the stability of each point in other directions, rest on that corrected potential.", "left_out": "The energies have no zero-point or thermal part, and no spin–orbit coupling. The cell is neutral, and the surface has no defects but those named."}, "known_errors": ["No measurement on a strained, capped, alloyed or partly covered metal was compared. Against 87 measured barriers on flat faces, mostly of metals, r²SCAN+rVV10's median error is 26% (0.08 eV), more often too high than too low, which misses our mark of 20%. Between cases that share an adatom or a substrate and differ by over 0.1 eV, it has the right order in 169 of 186 pairs, with a mean error of 47% of the mean difference. The measurements have errors too, and those of different laboratories sometimes differ severalfold. On the 67 that all three have, the median errors are 25% in r²SCAN+rVV10, 26% in PBEsol and 19% in RPBE.", "Against 26 measured adsorption energies of metal atoms, nearly all on metals, r²SCAN+rVV10's median error is 26% (0.53 eV; always guessing the measured median gives 15%), and it binds too strongly in 21. That misses our mark of 10%.", "A harder search from other starts, begun on another potential, was made for 24 random cases of this sort. It changed none of 31 barriers by over 0.03 eV, and 2 more had a value in only one of the searches. Rearranged structures are only met by chance, and it met one over 0.1 eV below the usual search's lowest in 1 of those cases. In one its lowest site was 1.6 eV (20%) higher.", "In 15 random cases on flat metals, two more layers with a finer k-mesh and more vacuum changed barriers by a mean of 0.01 eV (2% of their mean size) and at most 0.03 eV, and adsorption energies by a mean of 0.04 eV (1% or less of their mean size) and at most 0.14 eV. In 1 case the larger cell gave no barrier. In one more the two cells' lowest sites were unlike structures, 2.8 eV apart.", "In 11 random cases on flat metals, a wider cell changed barriers by a mean of 0.01 eV (3% of their mean size) and at most 0.07 eV, and adsorption energies by a mean of 0.04 eV (1% of their mean size) and at most 0.11 eV. In one more the two cells' lowest sites were unlike structures, 1.1 eV apart."], "meanings": "An adsorption energy is from the clean slab and the free atom, and is negative where the atom binds. A barrier for hopping is the highest saddle on the lowest route that was found from the adatom's lowest site to a copy of it, less that site's energy. A structure counts as rearranged, and not as a site, if an atom of the slab has left its place, or if the adatom lies over 2 Å below where it would touch the slab from above (by covalent radii). In an exchange the adatom takes a surface atom's place, and that atom becomes the adatom. Its barrier also counts from the lowest site.", "energies_eV": {"barrier for hopping, in the easiest direction": {"r²SCAN+rVV10": 0.485, "PBEsol": 0.639, "RPBE": 0.496}, "barrier for exchange with a surface atom": {"r²SCAN+rVV10": 0.612, "PBEsol": 0.382, "RPBE": 0.417}, "adsorption energy": {"r²SCAN+rVV10": -2.707, "PBEsol": -3.225, "RPBE": -2.229}}, "agreement_between_methods": ["The barrier for hopping spans 0.154 eV among these 3 methods, or 29% of their mean size.", "The adsorption energy spans 0.996 eV among these 3 methods, or 37% of their mean size.", "Of the easiest hop and exchange, the easiest hop is lower in r²SCAN+rVV10, while exchange is lower in PBEsol and RPBE.", "They agree on the sign of each energy that more than one of them gives."], "rates_per_second": {"about": "At 25, 100, 250 and 400 °C, for crossing one copy of that saddle from the site that its barrier counts from, by transition-state theory with no tunnelling or recrossing. Every method takes r²SCAN+rVV10's prefactors, which treat the adatom alone, on a held slab, as a quantum harmonic oscillator. The prefactors haven't been checked against measurements, and an error of 0.1 eV in a barrier changes a rate 49-fold at 25 °C and 5.6-fold at 400 °C.", "hopping, in the easiest direction": {"prefactor": "2.8e12, 2.8e12, 2.8e12, 2.8e12 (from vibrations of 2.8, 2.8 and 3.7 THz at the site, and 2.6 and 4.0 THz across the saddle)", "r²SCAN+rVV10": "1.8e4, 7.9e5, 6.0e7, 6.6e8", "PBEsol": "4.5e1, 6.6e3, 2.0e6, 4.6e7", "RPBE": "1.2e4, 5.6e5, 4.7e7, 5.4e8", "fastest_over_slowest": "4.0e2, 1.2e2, 30, 14"}, "exchange with a surface atom": {"prefactor": "2.8e12, 2.8e12, 2.8e12, 2.8e12 (assumed to be that for hopping in the easiest direction, so these rates may be tenfold off or more)", "r²SCAN+rVV10": "1.3e2, 1.5e4, 3.6e6, 7.3e7", "PBEsol": "9.9e5, 2.0e7, 5.9e8, 3.9e9", "RPBE": "2.5e5, 6.6e6, 2.7e8, 2.1e9", "fastest_over_slowest": "7.7e3, 1.3e3, 1.6e2, 53"}}, "routes_in_r²SCAN+rVV10": {"barrier for hopping, in the easiest direction": "Routes of this height span the whole plane. On the corrected potential one of them has 1 move, of 2.6 Å, and advances by (2.6, 0.0) Å.", "barrier for exchange with a surface atom": "On the corrected potential the Cu atom that is pushed out ends 3.8 Å from where the adatom was."}, "sites_and_saddles_in_r²SCAN+rVV10": {"lowest site": {"place": "a fourfold hollow", "nearest_neighbours_A": "4 Cu at 2.59", "height_over_the_clean_slab's_outermost_atom_A": 1.79, "most_displaced_atom_of_the_slab": "Cu, by 0.06 Å", "adatom's_Bader_charge_e": 0.36, "adatom's_Hirshfeld_moment_muB": 3.95, "cell's_moment_muB": 4.23, "change_in_the_work_function_eV": -0.47, "atoms_around_the_adatom_A": "Mo 0.00 0.00 0.00; Cu 1.33 -1.33 -1.77; Cu -1.33 -1.33 -1.77; Cu -1.33 1.33 -1.77; Cu 1.33 1.33 -1.77; Cu 0.00 0.00 -3.41"}, "saddle of the hop": {"energy_over_the_lowest_site_eV": 0.485, "place": "a bridge", "nearest_neighbours_A": "2 Cu at 2.49", "height_over_the_clean_slab's_outermost_atom_A": 1.96, "most_displaced_atom_of_the_slab": "Cu, by 0.14 Å", "adatom's_Bader_charge_e": 0.35, "adatom's_Hirshfeld_moment_muB": 4.34, "cell's_moment_muB": 4.53, "change_in_the_work_function_eV": -0.5, "adatom's_rough_share_of_the_motion_along_the_path": 0.94, "atoms_around_the_adatom_A": "Mo 0.00 0.00 0.00; Cu 1.38 0.00 -2.07; Cu -1.39 0.00 -2.07; Cu 1.29 2.53 -1.90; Cu 1.29 -2.53 -1.90; Cu -1.29 2.53 -1.90; Cu -1.29 -2.53 -1.90; Cu 0.00 -1.32 -3.64; Cu 0.00 1.32 -3.64"}, "saddle of the exchange": {"energy_over_the_lowest_site_eV": 0.612, "nearest_neighbours_A": "1 Cu at 2.44, 1 Cu at 2.46, 1 Cu at 2.47, 1 Cu at 2.70, 1 Cu at 2.81", "height_over_the_clean_slab's_outermost_atom_A": 1.2, "most_displaced_atom_of_the_slab": "Cu, by 1.28 Å, with its neighbours 2 Cu at 2.28, 1 Cu at 2.38, 1 Mo at 2.44, 1 Cu at 2.56 Å", "adatom's_Bader_charge_e": 0.44, "adatom's_Hirshfeld_moment_muB": 3.4, "cell's_moment_muB": 4.03, "change_in_the_work_function_eV": -0.14, "adatom's_rough_share_of_the_motion_along_the_path": 0.33, "atoms_around_the_adatom_A": "Mo 0.00 0.00 0.00; Cu -1.67 -1.67 -0.60; Cu 1.92 -0.94 -1.22; Cu -0.94 1.92 -1.22; Cu 1.72 1.72 -1.16; Cu 0.40 0.40 -2.75; Cu 0.35 -2.13 -2.71; Cu -2.13 0.36 -2.72; Cu -0.78 -3.69 -1.15; Cu -3.70 -0.78 -1.15; Cu 1.76 -3.48 -1.20; Cu -3.48 1.76 -1.20"}, "end of the exchange": {"nearest_neighbours_A": "1 Cu at 2.50, 1 Cu at 2.63, 4 Cu at 2.64, 1 Cu at 2.68, 2 Cu at 2.71", "height_over_the_clean_slab's_outermost_atom_A": 0.26, "most_displaced_atom_of_the_slab": "Cu, by 2.60 Å, with its neighbours 1 Cu at 2.36, 2 Cu at 2.44, 1 Mo at 2.50 Å", "place": "in the place of the atom that it pushed out", "adatom's_Bader_charge_e": 0.54, "adatom's_Hirshfeld_moment_muB": 2.61, "cell's_moment_muB": 3.38, "change_in_the_work_function_eV": -0.09, "atoms_around_the_adatom_A": "Mo 0.00 0.00 0.00; Cu -1.49 -1.48 1.36; Cu 1.26 1.26 -1.92; Cu -1.34 1.25 -1.90; Cu 1.25 -1.34 -1.90; Cu -0.04 2.63 -0.27; Cu 2.63 -0.04 -0.27; Cu -1.34 -1.34 -1.90; Cu -0.05 -2.70 -0.19; Cu -2.70 -0.05 -0.19; Cu 2.52 2.52 -0.25; Cu -0.04 -0.04 -3.61; Cu -2.62 2.53 -0.24; Cu 2.53 -2.62 -0.24; Cu -2.69 -2.69 -0.27"}}, "clean_surface": {"work_function_eV": {"r²SCAN+rVV10": 4.54, "PBEsol": 4.58, "RPBE": 4.27}, "top_layer's_d_band_centre_from_the_Fermi_level_eV": {"r²SCAN+rVV10": {"Cu": -2.43}}}, "free_atom": {"moment_muB": {"r²SCAN+rVV10": 6.0, "PBEsol": 6.0, "RPBE": 6.0}}, "run_times": ["r²SCAN+rVV10 relaxation of a bulk metal in the DFT code (1 atoms): 8 s on 8 vCPUs (AMD EPYC).", "r²SCAN+rVV10 relaxation of a clean slab (80 atoms): 387 s on 16 vCPUs (AMD EPYC).", "search for sites and paths on the learned potential PET-MAD-S v1.6.0 (81 atoms): 195 s on 8 vCPUs (Intel Xeon).", "r²SCAN+rVV10 single points that steer the search in the DFT code, 5 runs (81 atoms): 90 to 296 s each on 16 vCPUs (AMD EPYC, Intel Xeon).", "search for sites and paths on the learned potential PET-OMat-S v1.0.0, corrected to the DFT points so far, 3 runs (81 atoms): 88 to 228 s each on 8 vCPUs (AMD EPYC, Intel Xeon).", "r²SCAN+rVV10 points that settle a minimum, and its search for lower states, in the DFT code, 2 runs (81 atoms): 779 to 1,145 s each on 16 vCPUs (Intel Xeon).", "r²SCAN+rVV10 points that settle a saddle, and its search for lower states, in the DFT code, 2 runs (81 atoms): 545 to 1,265 s each on 16 vCPUs (AMD EPYC, AMD EPYC 9755).", "r²SCAN+rVV10 single point of a clean slab, with the search for lower states, in the DFT code (80 atoms): 411 s on 16 vCPUs (AMD EPYC).", "r²SCAN+rVV10 states of a free atom in the DFT code (1 atoms): 25 s on 8 vCPUs (AMD EPYC).", "r²SCAN+rVV10 single points for the adatom's vibrations in the DFT code, 2 runs (81 atoms): 529 to 1,008 s each on 16 vCPUs (AMD EPYC).", "PBEsol relaxation of a bulk metal in the DFT code (1 atoms): 7 s on 8 vCPUs (AMD EPYC).", "PBEsol relaxation of a clean slab, 2 runs (80 atoms): 22 to 308 s each on 16 vCPUs (AMD EPYC).", "PBEsol single point of a clean slab, with the search for lower states, in the DFT code (80 atoms): 300 s on 16 vCPUs (AMD EPYC).", "PBEsol states of a free atom in the DFT code (1 atoms): 10 s on 8 vCPUs (AMD EPYC).", "PBEsol points that settle a minimum, and its search for lower states, in the DFT code (81 atoms): 869 s on 16 vCPUs (AMD EPYC).", "PBEsol points that settle a saddle, and its search for lower states, in the DFT code, 2 runs (81 atoms): 770 to 1,003 s each on 16 vCPUs (AMD EPYC 9755, Intel Xeon).", "RPBE relaxation of a bulk metal in the DFT code (1 atoms): 6 s on 8 vCPUs (AMD EPYC).", "RPBE relaxation of a clean slab, 2 runs (80 atoms): 18 to 238 s each on 16 vCPUs (AMD EPYC).", "RPBE single point of a clean slab, with the search for lower states, in the DFT code (80 atoms): 323 s on 16 vCPUs (AMD EPYC).", "RPBE states of a free atom in the DFT code (1 atoms): 9 s on 8 vCPUs (AMD EPYC).", "RPBE points that settle a minimum, and its search for lower states, in the DFT code (81 atoms): 282 s on 16 vCPUs (AMD EPYC).", "RPBE points that settle a saddle, and its search for lower states, in the DFT code, 2 runs (81 atoms): 298 to 330 s each on 16 vCPUs (AMD EPYC)."]}